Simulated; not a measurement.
{"formula": "AgMg2AlSe4", "space_group": "I-42m", "property": "Raman spectrum", "method": {"name": "harmonic modes at Γ, from force constants by displacements in r²SCAN+rVV10, and Born charges and Raman tensors by perturbation theory in r²SCAN, with Placzek's formula for a powder's areas at 532 nm and 300 K, off resonance", "program": "The DFT code, with our own scripts for the modes, their symmetries and their areas", "known_error": "In our tests on 40 insulators, half of 110 measured Raman lines were met within 1.4%, and nine in ten within 7%; the line of largest area was the one that is measured strongest in 8 of 10 crystals (whose spectra we took from memory), and no efficiency was set against a measured one."}, "notes": ["Strongest means of largest area. Widths aren't calculated, and a narrow line may stand taller.", "Stability away from Γ wasn't calculated.", "The remaining notes are on the crystal's structure and ground state.", "r²SCAN+rVV10 puts Cu's and Ag's filled d levels too high, so such a compound's gap is typically 0.6 to 1.1 eV too narrow, and can close."], "caution": "Some of these results are doubtful; see the notes after them.", "values": {"lines_allowed_by_symmetry": 14, "strongest_line_cm-1": 156, "strongest_line_percent_of_area": 32, "strongest_line_efficiency_1e-9_per_cm_per_sr": 190, "total_efficiency_1e-9_per_cm_per_sr": 580, "lines": [{"frequency_cm-1": 45, "symmetry": "E", "area_percent_of_strongest": null, "kinetic_energy_and_motion": "Se 47%, Ag 42%"}, {"frequency_cm-1": 58, "symmetry": "B2", "area_percent_of_strongest": 65, "kinetic_energy_and_motion": "Ag 65%, Se 25%"}, {"frequency_cm-1": 98, "symmetry": "B1", "area_percent_of_strongest": 2, "kinetic_energy_and_motion": "Se 68%, Mg 32%"}, {"frequency_cm-1": 117, "symmetry": "E", "area_percent_of_strongest": 14, "kinetic_energy_and_motion": "Se 74%"}, {"frequency_cm-1": 141, "symmetry": "E", "area_percent_of_strongest": 26, "kinetic_energy_and_motion": "Se 61%, Ag 35%"}, {"frequency_cm-1": 156, "symmetry": "A1", "area_percent_of_strongest": 100, "kinetic_energy_and_motion": "Se 100%"}, {"frequency_cm-1": 157, "symmetry": "B2", "area_percent_of_strongest": 33, "kinetic_energy_and_motion": "Se 81%"}, {"frequency_cm-1": 205, "symmetry": "A1", "area_percent_of_strongest": 67, "kinetic_energy_and_motion": "Se 100%"}, {"frequency_cm-1": 356, "symmetry": "E", "area_percent_of_strongest": 1, "kinetic_energy_and_motion": "Al 82%, Se 16%; stretches Al–Se"}, {"frequency_cm-1": 360, "symmetry": "B2", "area_percent_of_strongest": 1, "kinetic_energy_and_motion": "Al 82%; stretches Al–Se"}], "other_lines_cm-1": [272, 283, 285, 286], "optical_modes_by_where_symmetry_allows_them": {"Raman": "2A1 + 2B1", "Raman and infrared": "4B2 + 6E", "neither Raman nor infrared": "A2"}, "mean_electronic_permittivity": 5.06}, "structure": {"cell": {"a": 5.971, "c": 11.289}, "sites": [["Ag", "2a", 0, 0, 0], ["Mg", "4d", 0, 0.5, 0.25], ["Al", "2b", 0, 0, 0.5], ["Se", "8i", 0.2305, 0.2305, 0.3775]], "relaxed_in": "r²SCAN+rVV10", "starting_structure": "a calculated one from the Alexandria database"}, "ground_state": {"method": "r²SCAN+rVV10", "program": "dft", "energy_above_hull_meV_per_atom": 10, "magnetic_order": "none"}, "notes_on_the_results": {"notes": ["Of the 14 lines, 10 are described in full. What is described has about 99% of the area, and takes in every line above 50 cm⁻¹ that has 3% of the strongest one's area or more.", "Its lines under 50 cm⁻¹ aren't counted among the strongest, in the shares or in the efficiencies. They lie close to the laser's own line, and their areas go nearly as the inverse square of an unsure frequency. As calculated, and in percent of the strongest line above 50 cm⁻¹, the area is 55 at 45 cm⁻¹.", "The Raman tensors hadn't quite settled with the k-points and the real-space grids. The DFT code bounds their error by 21% of the largest entry, and a strength goes as their square.", "With a least direct gap of only 2.45 eV in r²SCAN+rVV10, the Raman strengths are rough, and in our test a gap of 1.2 eV gave ZnO the wrong strongest line. They grow fast as a gap narrows, so any error in the gap shows in them, and a laser of 2.33 eV that is near the real gap, or above it, gives other strengths, by resonance.", "Polar modes are given at their transverse frequencies, with only the Raman area that is scattered near those. Their longitudinal and oblique waves scatter at other frequencies, up to 386 cm⁻¹, and are left out of the lines, the total and the shares."]}, "run_times": {"this_property": ["r²SCAN+rVV10 finite-difference Γ-point phonons with their ground state (8 atoms, 75 k-points): 81 s on 16 vCPUs (AMD EPYC).", "r²SCAN DFPT permittivity and Born charges with their ground state (8 atoms, 75 k-points, 144-point k-mesh for the field's response in a reduced basis): 5.5 min on 4 vCPUs (AMD EPYC).", "r²SCAN DFPT Raman tensors and χ⁽²⁾ with their ground state, 2 runs (8 atoms, 6×6×6 k-mesh for the field's response in a reduced basis): 8.0 min (5×5×5 k-mesh) and 10 min (4×4×4 k-mesh) on 16 vCPUs (Intel Xeon).", "Together these used 5.5 vCPU-hours."]}}